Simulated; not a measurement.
{"material": "monolayer α-In₂Se₃ (octahedral In down) on W(111)", "family": "contacts to monolayer semiconductors", "design": {"channel": "octa-down-In2Se3", "contact": "W", "face": "(111)"}, "system": "monolayer α-In₂Se₃ (octahedral In down) on W(111)", "channel": "α-In₂Se₃ (octahedral In down)", "contact": "W", "contact_structure": "bcc", "contact_face": "(111)", "method": "One unstrained sheet on a slab of the contact, relaxed in r²SCAN+rVV10 by our DFT code, with 0.1 eV of Gaussian smearing, from a structure that the learned potential PET-MAD had chosen and relaxed. The free sheet's HSE06 band edges, with spin–orbit shifts from r²SCAN in VASP, are placed by the electrostatic potential at the sheet's innermost atoms. The values are the cells' weighted mean.", "check_against_measurements": {"summary": "Against published spectra of 18 monolayers on clean conductors (such as those of Bruix et al.), hole barriers were 0.20 eV off (root mean square, and 0.64 at worst), and the change from one channel to another 0.13 eV off, while three monolayer transistors' electron barriers (Xing et al. and Liu et al.) were 0.16 to 0.63 eV under the calculated ones. The change from one contact to another is much less sure: in those spectra it was 0.23 eV off, no better than predicting no change (0.20), and in devices, mostly of thicker flakes that were calculated as one sheet, it was 0.34 eV off against 0.42, a gain that rests on one laboratory's series, with only 5 of 14 large calculated changes measured at half their size or more. One more measured contact gave no result, as its relaxation didn't settle. A later comparison, with one spectrum each of MoSSe, WSSe, PtTe₂, phosphorene, arsenene and PbI₂ (such as that of Sakano et al.), was worse: their hole barriers were 0.38 eV off (0.73 for phosphorene), and a change of channel 0.41 eV, against 0.73 for predicting none. Beyond those, only the dichalcogenides of Mo and W, PtSe₂, InSe and GaSe were compared. The other properties, the metallic compounds and most of the other contacts weren't.", "properties": {"electron barrier": {"bar": "missed, with an error of 0.23 eV in a change of contact in spectra, against 0.20 for predicting no change, though it met the bar in devices and, over all the spectra, for a change of channel", "least_change_taken_as_resolved": "0.45 eV"}, "hole barrier": {"bar": "missed, with an error of 0.23 eV in a change of contact in spectra, against 0.20 for predicting no change, though it met the bar in devices and, over all the spectra, for a change of channel", "least_change_taken_as_resolved": "0.45 eV"}}, "failed": {"a barrier's change between two contacts, against spectra": "an error in a change of 0.23 eV, against a bar of 0.40 and 0.20 for predicting no change, though it beat that against devices"}}, "limits": "This is an ideal, clean and static contact to an undoped sheet, unlike a metal that is evaporated straight onto one. The free sheet's edges are moved rigidly, which leaves out the contact's screening of the gap and the mixing of their states. Barriers read from transistors can be far lower. Only pure Fe, Co and Ni have spin, and no charge density wave is looked for, though a contact's free top layer can relax into one. The sheet can shift one thin slab's work function by up to about 0.3 eV.", "notes": ["its edges are moved with the potential at its middle, so once carriers enter a band that lies on one side, the barriers can be off by about 0.3 eV"], "caution": "Some of these results are doubtful; see the notes after them.", "definitions": "The electron barrier is the sheet's conduction edge less the Fermi level, and the hole barrier the Fermi level less its valence edge. The spacing is between the two facing planes of atoms. The work of separation parts the two without letting either relax.", "free_sheet": {"structure": "α", "lattice_A": [4.028, 4.028], "ionisation_energy_eV": 6.893, "electron_affinity_eV": 5.355}, "values": {"electron_barrier_eV": -0.233, "hole_barrier_eV": 1.771, "work_function_of_slab_underside_eV": 4.26, "vacuum_level_change_on_adding_sheet_eV": -0.172, "rigid_work_of_separation_J_per_m2": 4.136, "spacing_between_outer_planes_A": 1.676}, "cells": [{"contact_thickness": "9 planes", "contact_strains": [0.0216, 0.0216], "area_A2": 126.45, "weight": 0.5, "values": {"electron_barrier_eV": -0.318, "hole_barrier_eV": 1.856, "work_function_of_slab_underside_eV": 4.223, "vacuum_level_change_on_adding_sheet_eV": -0.213, "rigid_work_of_separation_J_per_m2": 4.127, "spacing_between_outer_planes_A": 1.737}, "largest_force_eV_per_A": 0.017, "structure_from_learned_potential": {"cell_A": [[12.083, 0.0, 0.0], [-6.042, 10.465, 0.0], [0.0, 0.0, 30.013]], "symbols": ["Se", "In", "Se", "In", "Se", "Se", "In", "Se", "In", "Se", "Se", "In", "Se", "In", "Se", "Se", "In", "Se", "In", "Se", "Se", "In", "Se", "In", "Se", "Se", "In", "Se", "In", "Se", "Se", "In", "Se", "In", "Se", "Se", "In", "Se", "In", "Se", "Se", "In", "Se", "In", "Se", "W", "W", "W", "W", "W", "W", "W", "W", "W", "W", "W", "W", "W", "W", "W", "W", "W", "W", "W", "W", "W", "W", "W", "W", "W", "W", "W", "W", "W", "W", "W", "W", "W", "W", "W", "W", "W", "W", "W", "W", "W", "W", "W", "W", "W", "W", "W", "W", "W", "W", "W", "W", "W", "W", "W", "W", "W", "W", "W", "W", "W", "W", "W"], "positions_A": [[10.388, 0.473, 23.005], [10.405, 2.694, 21.528], [10.111, 2.696, 18.998], [12.285, 1.593, 18.052], [11.437, -0.209, 16.311], [8.333, 3.846, 22.668], [8.368, 6.188, 21.503], [8.503, 6.466, 18.973], [10.447, 5.066, 17.48], [8.309, 4.887, 15.574], [6.464, 7.306, 23.002], [6.335, 9.674, 21.882], [6.55, 9.621, 19.371], [7.214, 8.134, 15.158], [5.324, 6.666, 16.296], [14.526, 0.436, 22.708], [14.415, 2.687, 21.339], [14.404, 2.89, 18.801], [16.382, 1.546, 17.142], [14.088, 1.283, 14.767], [12.45, 3.853, 22.678], [12.418, 6.214, 21.51], [12.633, 6.014, 18.98], [14.63, 6.138, 15.166], [11.568, 3.27, 15.598], [10.396, 7.397, 22.674], [10.405, 9.688, 21.344], [10.217, 9.631, 18.804], [12.384, 8.448, 18.015], [11.265, 7.004, 15.61], [18.357, 0.433, 22.702], [18.441, 2.698, 21.322], [18.576, 2.57, 18.78], [21.32, 0.713, 15.15], [17.77, -0.341, 14.779], [16.44, 3.723, 22.705], [16.453, 6.201, 21.89], [16.354, 6.029, 19.381], [18.612, 5.041, 18.0], [17.391, 3.596, 14.775], [14.346, 7.291, 23.013], [14.445, 9.641, 21.873], [14.406, 9.854, 19.359], [16.446, 8.474, 18.336], [14.383, 8.536, 16.291], [-0.026, 0.012, 13.814], [4.305, 1.502, 13.754], [0.8, 4.465, 13.85], [-2.563, 7.391, 13.867], [8.671, 3.082, 13.865], [5.193, 5.99, 13.816], [1.727, 8.944, 13.81], [4.314, 8.473, 13.066], [-3.454, 9.849, 13.048], [-0.944, 2.486, 13.073], [7.786, 5.552, 13.057], [7.01, 1.063, 13.041], [3.37, 4.044, 13.047], [0.045, 6.907, 13.082], [2.589, 6.478, 12.202], [6.905, 7.973, 12.202], [9.494, 0.498, 12.202], [6.042, 3.488, 12.202], [-0.863, 9.468, 12.202], [1.726, 1.993, 12.202], [-1.726, 4.983, 12.202], [0.863, 4.485, 11.243], [5.179, 5.98, 11.243], [1.726, 8.97, 11.243], [4.316, 1.495, 11.243], [-2.589, 7.475, 11.243], [0.0, 0.0, 11.243], [8.631, 2.99, 11.243], [-0.863, 2.492, 10.363], [3.452, 3.986, 10.363], [0.0, 6.976, 10.363], [-3.452, 9.966, 10.363], [7.768, 5.482, 10.363], [4.316, 8.471, 10.363], [6.905, 0.997, 10.363], [9.494, 0.498, 9.457], [1.726, 1.993, 9.457], [-1.726, 4.983, 9.457], [6.905, 7.973, 9.457], [6.042, 3.488, 9.457], [2.589, 6.478, 9.457], [-0.863, 9.468, 9.457], [1.726, 8.97, 8.475], [0.0, 0.0, 8.475], [8.631, 2.99, 8.475], [5.179, 5.98, 8.475], [4.316, 1.495, 8.475], [0.863, 4.485, 8.475], [-2.589, 7.475, 8.475], [0.0, 6.976, 7.716], [4.316, 8.471, 7.716], [6.905, 0.997, 7.716], [3.452, 3.986, 7.716], [-3.452, 9.966, 7.716], [-0.863, 2.492, 7.716], [7.768, 5.482, 7.716], [-1.726, 4.983, 7.0], [2.589, 6.478, 7.0], [-0.863, 9.468, 7.0], [1.726, 1.993, 7.0], [6.905, 7.973, 7.0], [9.494, 0.498, 7.0], [6.042, 3.488, 7.0]]}, "structure_after_dft": {"cell_A": [[12.083, 0.0, 0.0], [-6.042, 10.465, 0.0], [0.0, 0.0, 30.013]], "symbols": ["Se", "In", "Se", "In", "Se", "Se", "In", "Se", "In", "Se", "Se", "In", "Se", "In", "Se", "Se", "In", "Se", "In", "Se", "Se", "In", "Se", "In", "Se", "Se", "In", "Se", "In", "Se", "Se", "In", "Se", "In", "Se", "Se", "In", "Se", "In", "Se", "Se", "In", "Se", "In", "Se", "W", "W", "W", "W", "W", "W", "W", "W", "W", "W", "W", "W", "W", "W", "W", "W", "W", "W", "W", "W", "W", "W", "W", "W", "W", "W", "W", "W", "W", "W", "W", "W", "W", "W", "W", "W", "W", "W", "W", "W", "W", "W", "W", "W", "W", "W", "W", "W", "W", "W", "W", "W", "W", "W", "W", "W", "W", "W", "W", "W", "W", "W", "W"], "positions_A": [[10.379, 0.464, 22.983], [10.388, 2.664, 21.444], [10.128, 2.612, 18.927], [12.341, 1.547, 18.014], [11.466, -0.269, 16.257], [8.368, 3.865, 22.642], [8.349, 6.196, 21.434], [8.433, 6.424, 18.913], [10.374, 4.999, 17.333], [8.165, 4.782, 15.544], [6.452, 7.299, 22.984], [6.323, 9.667, 21.861], [6.557, 9.566, 19.352], [7.303, 8.14, 15.243], [5.252, 6.665, 16.252], [14.511, 0.425, 22.725], [14.405, 2.689, 21.377], [14.43, 2.881, 18.843], [16.42, 1.518, 17.284], [14.129, 1.24, 14.777], [12.4, 3.846, 22.644], [12.428, 6.193, 21.44], [12.575, 5.983, 18.921], [14.614, 6.054, 15.244], [11.642, 3.182, 15.545], [10.396, 7.342, 22.641], [10.396, 9.661, 21.385], [10.195, 9.582, 18.854], [12.385, 8.433, 18.021], [11.285, 7.01, 15.544], [18.349, 0.42, 22.725], [18.446, 2.704, 21.383], [18.593, 2.558, 18.851], [21.242, 0.763, 15.243], [17.759, -0.342, 14.779], [16.429, 3.741, 22.728], [16.449, 6.212, 21.867], [16.247, 6.038, 19.359], [18.492, 5.027, 18.014], [17.32, 3.592, 14.775], [14.333, 7.289, 22.983], [14.436, 9.636, 21.855], [14.387, 9.878, 19.344], [16.422, 8.489, 18.293], [14.376, 8.572, 16.25], [-0.021, 0.03, 13.79], [4.317, 1.496, 13.692], [0.824, 4.47, 13.818], [-2.556, 7.446, 13.82], [8.637, 3.033, 13.819], [5.214, 5.985, 13.789], [1.71, 8.938, 13.79], [4.316, 8.472, 13.092], [-3.465, 9.85, 13.039], [-0.934, 2.511, 13.072], [7.819, 5.533, 13.07], [7.012, 1.044, 13.038], [3.36, 4.056, 13.04], [0.019, 6.906, 13.071], [2.589, 6.478, 12.222], [6.905, 7.973, 12.222], [9.494, 0.498, 12.222], [6.042, 3.488, 12.222], [-0.863, 9.468, 12.222], [1.726, 1.993, 12.222], [-1.726, 4.983, 12.222], [0.863, 4.485, 11.229], [5.179, 5.98, 11.229], [1.726, 8.97, 11.229], [4.316, 1.495, 11.229], [-2.589, 7.475, 11.229], [0.0, 0.0, 11.229], [8.631, 2.99, 11.229], [-0.863, 2.492, 10.344], [3.452, 3.986, 10.344], [0.0, 6.976, 10.344], [-3.452, 9.966, 10.344], [7.768, 5.482, 10.344], [4.316, 8.471, 10.344], [6.905, 0.997, 10.344], [9.494, 0.498, 9.498], [1.726, 1.993, 9.498], [-1.726, 4.983, 9.498], [6.905, 7.973, 9.498], [6.042, 3.488, 9.498], [2.589, 6.478, 9.498], [-0.863, 9.468, 9.498], [1.726, 8.97, 8.423], [0.0, 0.0, 8.423], [8.631, 2.99, 8.423], [5.179, 5.98, 8.423], [4.316, 1.495, 8.423], [0.863, 4.485, 8.423], [-2.589, 7.475, 8.423], [0.0, 6.976, 7.739], [4.316, 8.471, 7.739], [6.905, 0.997, 7.739], [3.452, 3.986, 7.739], [-3.452, 9.966, 7.739], [-0.863, 2.492, 7.739], [7.768, 5.482, 7.739], [-1.726, 4.983, 7.049], [2.589, 6.478, 7.049], [-0.863, 9.468, 7.049], [1.726, 1.993, 7.049], [6.905, 7.973, 7.049], [9.494, 0.498, 7.049], [6.042, 3.488, 7.049]]}}, {"contact_thickness": "10 planes", "contact_strains": [0.0216, 0.0216], "area_A2": 126.45, "weight": 0.5, "values": {"electron_barrier_eV": -0.148, "hole_barrier_eV": 1.686, "work_function_of_slab_underside_eV": 4.297, "vacuum_level_change_on_adding_sheet_eV": -0.131, "rigid_work_of_separation_J_per_m2": 4.146, "spacing_between_outer_planes_A": 1.615}, "largest_force_eV_per_A": 0.029, "structure_from_learned_potential": {"cell_A": [[12.083, 0.0, 0.0], [-6.042, 10.465, 0.0], [0.0, 0.0, 30.765]], "symbols": ["Se", "In", "Se", "In", "Se", "Se", "In", "Se", "In", "Se", "Se", "In", "Se", "In", "Se", "Se", "In", "Se", "In", "Se", "Se", "In", "Se", "In", "Se", "Se", "In", "Se", "In", "Se", "Se", "In", "Se", "In", "Se", "Se", "In", "Se", "In", "Se", "Se", "In", "Se", "In", "Se", "W", "W", "W", "W", "W", "W", "W", "W", "W", "W", "W", "W", "W", "W", "W", "W", "W", "W", "W", "W", "W", "W", "W", "W", "W", "W", "W", "W", "W", "W", "W", "W", "W", "W", "W", "W", "W", "W", "W", "W", "W", "W", "W", "W", "W", "W", "W", "W", "W", "W", "W", "W", "W", "W", "W", "W", "W", "W", "W", "W", "W", "W", "W", "W", "W", "W", "W", "W", "W", "W"], "positions_A": [[9.604, 0.151, 23.31], [9.624, 2.447, 21.942], [9.476, 2.345, 19.373], [11.709, 1.216, 17.829], [9.769, -0.894, 16.247], [7.682, 3.466, 23.496], [7.618, 5.889, 22.598], [7.609, 6.214, 20.083], [9.445, 4.97, 18.441], [7.581, 4.615, 16.348], [5.594, 7.146, 23.72], [5.635, 9.388, 22.292], [5.901, 9.465, 19.775], [6.907, 8.137, 15.96], [5.014, 6.605, 17.212], [13.61, 0.171, 23.583], [13.631, 2.393, 22.099], [13.702, 2.408, 19.537], [15.735, 0.806, 18.357], [14.101, 1.187, 15.696], [11.598, 3.528, 23.352], [11.546, 5.925, 22.28], [11.773, 5.592, 19.749], [14.147, 4.14, 17.265], [10.942, 3.61, 16.212], [9.671, 7.02, 23.765], [9.667, 9.406, 22.612], [9.732, 9.135, 20.134], [11.729, 7.987, 18.563], [9.388, 7.624, 17.197], [17.793, 0.171, 23.602], [17.664, 2.45, 22.284], [17.827, 2.386, 19.743], [20.219, 1.401, 16.874], [18.071, -0.065, 16.179], [15.612, 3.503, 23.533], [15.643, 5.942, 22.615], [15.366, 5.935, 20.085], [17.636, 4.891, 19.154], [16.675, 3.527, 16.17], [13.524, 7.143, 23.561], [13.61, 9.392, 22.204], [13.637, 9.587, 19.626], [15.847, 8.353, 18.836], [13.089, 6.975, 16.283], [-0.125, 0.025, 14.822], [4.379, 1.45, 14.676], [0.804, 4.582, 14.747], [-2.536, 7.512, 14.727], [8.715, 3.038, 14.72], [5.211, 5.782, 14.794], [1.698, 8.956, 14.723], [4.312, 8.416, 13.95], [-3.434, 9.88, 13.911], [-0.862, 2.48, 13.908], [7.784, 5.534, 13.952], [6.966, 1.036, 13.924], [3.402, 4.018, 13.913], [-0.028, 6.982, 13.901], [2.589, 6.478, 13.08], [6.905, 7.973, 13.08], [9.494, 0.498, 13.08], [6.042, 3.488, 13.08], [-0.863, 9.468, 13.08], [1.726, 1.993, 13.08], [-1.726, 4.983, 13.08], [0.863, 4.485, 12.173], [5.179, 5.98, 12.173], [1.726, 8.97, 12.173], [4.316, 1.495, 12.173], [-2.589, 7.475, 12.173], [0.0, 0.0, 12.173], [8.631, 2.99, 12.173], [-0.863, 2.492, 11.244], [3.452, 3.986, 11.244], [0.0, 6.976, 11.244], [-3.452, 9.966, 11.244], [7.768, 5.482, 11.244], [4.316, 8.471, 11.244], [6.905, 0.997, 11.244], [9.494, 0.498, 10.366], [1.726, 1.993, 10.366], [-1.726, 4.983, 10.366], [6.905, 7.973, 10.366], [6.042, 3.488, 10.366], [2.589, 6.478, 10.366], [-0.863, 9.468, 10.366], [1.726, 8.97, 9.449], [0.0, 0.0, 9.449], [8.631, 2.99, 9.449], [5.179, 5.98, 9.449], [4.316, 1.495, 9.449], [0.863, 4.485, 9.449], [-2.589, 7.475, 9.449], [0.0, 6.976, 8.464], [4.316, 8.471, 8.464], [6.905, 0.997, 8.464], [3.452, 3.986, 8.464], [-3.452, 9.966, 8.464], [-0.863, 2.492, 8.464], [7.768, 5.482, 8.464], [-1.726, 4.983, 7.712], [2.589, 6.478, 7.712], [-0.863, 9.468, 7.712], [1.726, 1.993, 7.712], [6.905, 7.973, 7.712], [9.494, 0.498, 7.712], [6.042, 3.488, 7.712], [8.631, 2.99, 7.0], [0.863, 4.485, 7.0], [-2.589, 7.475, 7.0], [12.084, 0.0, 7.0], [5.179, 5.98, 7.0], [1.726, 8.97, 7.0], [4.316, 1.495, 7.0]]}, "structure_after_dft": {"cell_A": [[12.083, 0.0, 0.0], [-6.042, 10.465, 0.0], [0.0, 0.0, 30.765]], "symbols": ["Se", "In", "Se", "In", "Se", "Se", "In", "Se", "In", "Se", "Se", "In", "Se", "In", "Se", "Se", "In", "Se", "In", "Se", "Se", "In", "Se", "In", "Se", "Se", "In", "Se", "In", "Se", "Se", "In", "Se", "In", "Se", "Se", "In", "Se", "In", "Se", "Se", "In", "Se", "In", "Se", "W", "W", "W", "W", "W", "W", "W", "W", "W", "W", "W", "W", "W", "W", "W", "W", "W", "W", "W", "W", "W", "W", "W", "W", "W", "W", "W", "W", "W", "W", "W", "W", "W", "W", "W", "W", "W", "W", "W", "W", "W", "W", "W", "W", "W", "W", "W", "W", "W", "W", "W", "W", "W", "W", "W", "W", "W", "W", "W", "W", "W", "W", "W", "W", "W", "W", "W", "W", "W", "W"], "positions_A": [[9.751, 0.492, 23.228], [9.727, 2.83, 21.964], [9.484, 2.782, 19.442], [11.673, 1.631, 18.025], [9.802, -0.729, 16.226], [7.8, 3.887, 23.504], [7.721, 6.281, 22.502], [7.582, 6.55, 19.977], [9.523, 5.381, 18.317], [7.56, 4.821, 16.342], [5.785, 7.568, 23.76], [5.791, 9.739, 22.184], [5.992, 9.75, 19.645], [6.779, 8.097, 15.941], [4.454, 6.393, 17.225], [13.712, 0.582, 23.501], [13.786, 2.839, 22.067], [13.765, 2.862, 19.509], [15.743, 1.128, 18.39], [14.038, 1.2, 15.627], [11.712, 3.917, 23.321], [11.682, 6.316, 22.246], [11.833, 6.003, 19.72], [14.459, 4.418, 17.07], [10.916, 3.693, 16.146], [9.766, 7.364, 23.726], [9.791, 9.784, 22.626], [9.712, 9.456, 20.163], [11.667, 8.383, 18.509], [9.234, 8.143, 17.134], [17.938, 0.521, 23.595], [17.774, 2.831, 22.353], [17.805, 2.664, 19.813], [20.123, 1.484, 16.926], [18.084, -0.067, 16.12], [15.724, 3.875, 23.625], [15.768, 6.363, 22.829], [15.404, 6.329, 20.333], [17.557, 5.177, 19.321], [16.839, 3.443, 16.071], [13.588, 7.559, 23.641], [13.737, 9.738, 22.142], [13.718, 9.882, 19.556], [15.932, 8.579, 18.742], [12.938, 7.0, 16.284], [-0.145, 0.022, 14.777], [4.356, 1.398, 14.658], [0.818, 4.567, 14.717], [-2.514, 7.453, 14.746], [8.694, 3.09, 14.726], [5.275, 5.758, 14.835], [1.74, 8.945, 14.706], [4.298, 8.408, 13.94], [-3.418, 9.848, 13.902], [-0.882, 2.474, 13.87], [7.796, 5.522, 13.905], [6.977, 1.043, 13.896], [3.394, 4.038, 13.912], [-0.027, 6.987, 13.877], [2.589, 6.478, 13.098], [6.905, 7.973, 13.098], [9.494, 0.498, 13.098], [6.042, 3.488, 13.098], [-0.863, 9.468, 13.098], [1.726, 1.993, 13.098], [-1.726, 4.983, 13.098], [0.863, 4.485, 12.169], [5.179, 5.98, 12.169], [1.726, 8.97, 12.169], [4.316, 1.495, 12.169], [-2.589, 7.475, 12.169], [0.0, 0.0, 12.169], [8.631, 2.99, 12.169], [-0.863, 2.492, 11.25], [3.452, 3.986, 11.25], [0.0, 6.976, 11.25], [-3.452, 9.966, 11.25], [7.768, 5.482, 11.25], [4.316, 8.471, 11.25], [6.905, 0.997, 11.25], [9.494, 0.498, 10.338], [1.726, 1.993, 10.338], [-1.726, 4.983, 10.338], [6.905, 7.973, 10.338], [6.042, 3.488, 10.338], [2.589, 6.478, 10.338], [-0.863, 9.468, 10.338], [1.726, 8.97, 9.493], [0.0, 0.0, 9.493], [8.631, 2.99, 9.493], [5.179, 5.98, 9.493], [4.316, 1.495, 9.493], [0.863, 4.485, 9.493], [-2.589, 7.475, 9.493], [0.0, 6.976, 8.404], [4.316, 8.471, 8.404], [6.905, 0.997, 8.404], [3.452, 3.986, 8.404], [-3.452, 9.966, 8.404], [-0.863, 2.492, 8.404], [7.768, 5.482, 8.404], [-1.726, 4.983, 7.743], [2.589, 6.478, 7.743], [-0.863, 9.468, 7.743], [1.726, 1.993, 7.743], [6.905, 7.973, 7.743], [9.494, 0.498, 7.743], [6.042, 3.488, 7.743], [8.631, 2.99, 7.045], [0.863, 4.485, 7.045], [-2.589, 7.475, 7.045], [12.084, 0.0, 7.045], [5.179, 5.98, 7.045], [1.726, 8.97, 7.045], [4.316, 1.495, 7.045]]}}], "notes_on_the_results": {"notes": ["in the first cell, the atoms of the sheet's lowest plane lie from 0.99 to 2.47 Å over the contact's top plane, and the barriers are means over places that differ by up to 0.09 eV", "in the second cell, the atoms of the sheet's lowest plane lie from 0.89 to 2.49 Å over the contact's top plane, and the barriers are means over places that differ by up to 0.87 eV", "the sheet is polar, so its ionisation energy and affinity are those of the side that faces the contact; on the free sheet's far side the vacuum level differs from that side's by −1.36 eV, in r²SCAN", "in the slab's own method the sheet's conduction edge lies at −0.36 eV from the Fermi level, so with 0.1 eV of smearing electrons enter that band and hold the Fermi level there; the electron barrier uses HSE06's edge with its spin–orbit shift, which lies at +0.13 eV from that one", "a bond in the sheet has changed by over 10%, so the barriers only say where the free sheet's edges would lie"]}, "run_times": ["starting structure from the learned potential PET-MAD, 2 runs (108 to 115 atoms): 130 to 132 s each on 16 vCPUs (AMD EPYC).", "r²SCAN+rVV10 relaxation in our DFT code, 2 runs (108 to 115 atoms): 624 to 2,320 s each on 60 vCPUs (AMD EPYC, Intel Xeon).", "r²SCAN+rVV10 single point in our DFT code, 2 runs (108 to 115 atoms): 227 to 253 s each on 60 vCPUs (AMD EPYC, Intel Xeon).", "r²SCAN+rVV10 single points on the whole and its two parts in our DFT code, 2 runs (108 to 115 atoms): 188 to 279 s each on 60 vCPUs (AMD EPYC, Intel Xeon)."]}